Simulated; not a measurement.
{"formula": "Ra2CrF6", "space_group": "Cmce", "property": "effective masses", "method": {"name": "r²SCAN+U without spin–orbit coupling or phonons, as the bare bands' conductivity masses, averaged over each edge's carriers at 300 K", "program": "The DFT code and BoltzTraP2 26.3.1"}, "notes": ["A carrier's mass is the harmonic mean over directions.", "The distance to the next band is the least at one k-point, among the states within 0.1 eV of the edge.", "A density-of-states mass is that of one band with both spins which would hold as many carriers.", "The moments are held in their order, which a real crystal may have lost at 300 K. Another order, even of nearly the same energy, can halve or double a heavy mass.", "Values are capped at 50 mₑ. A heavier mass is only rough, and the interpolation's noise can make it far too light.", "These masses can depend strongly on the U, and with the same U two codes differed by a quarter in one of our tests. Real carriers in such a crystal may hop as small polarons, which are left out.", "Coordinates of k are in the reciprocal axes of the conventional cell.", "The remaining notes are on the crystal's structure and ground state.", "Nearly all the compounds of Ra from which the hull is built are copies of like elements' compounds, so a missing competing phase is likelier than usual.", "In our tests on five chlorides and bromides, the gap in r²SCAN with a U was up to 1.5 eV too narrow. We have tested no fluoride, whose gap may be several eV too narrow.", "r²SCAN+U can choose the wrong magnetic order, or give one to a crystal that really has none."], "caution": "Some of these results are doubtful; see the notes after them.", "structure": {"cell": {"a": 16.341, "b": 6.031, "c": 6.111}, "sites": [["Ra", "8d", 0.3492, 0, 0], ["Cr", "4a", 0, 0, 0], ["F", "8d", 0.1199, 0, 0], ["F", "8e", 0.25, 0.2482, 0.25], ["F", "8f", 0, 0.2132, 0.6613]], "relaxed_in": "r²SCAN+U (U = 1 eV on Cr)", "starting_structure": "a guess, made by putting other elements into another crystal's structure, with its cell estimated from like compounds, by learned potentials and a fit to DFT's volumes"}, "values": {"electron_mass_mₑ": 8.6, "electron_masses_by_direction_mₑ": {"along c": 7.2, "along b": 7.3, "along a": 14}, "electron_density_of_states_mass_mₑ": 6.4, "effective_density_of_conduction_states_at_300_K_per_cm3": 4e+20, "conduction_bottom_at": "near k = (1, 0, 0.3)", "distance_to_the_next_conduction_band_of_its_spin_eV": 0.0, "distance_to_the_conduction_bottom_of_the_other_spin_eV": 0.15, "hole_mass_mₑ": 8.4, "hole_masses_by_direction_mₑ": {"along b": 5.3, "along c": 6.0, "along a": "over 50"}, "hole_density_of_states_mass_mₑ": 8.2, "effective_density_of_valence_states_at_300_K_per_cm3": 5.9e+20, "valence_top_at": "near k = (0, 0, 0.17)", "distance_to_the_next_valence_band_of_its_spin_eV": 0.13, "distance_to_the_valence_top_of_the_other_spin_eV": "over 3"}, "ground_state": {"method": "r²SCAN+U", "program": "dft", "energy_above_hull_meV_per_atom": 23, "magnetic_order": "ferromagnetic", "kind_of_order_is_decided_in_this_method": false}, "notes_on_the_results": {"notes": ["Holes, whose edge lies at a point near k = (0, 0, 0.17): 5.33 mₑ along b, 6.01 along c and 240 along a, with a harmonic mean of 8.37. Their density-of-states mass, that of one band with both spins which would hold as many carriers as all their valleys do, is 8.24 mₑ. At the edge's own wavevector, the next band of its spin lies 0.42 eV lower. Among the states within 0.1 eV of the edge, that vertical distance falls to about 0.13 eV. The other spin's edge lies about 4.37 eV lower.", "HSE06 puts the conduction bottom at Γ, so the electrons' masses may differ from these.", "HSE06 puts the valence top at Γ, so the holes' masses may differ from these.", "The remaining notes are on the crystal's structure and ground state.", "The lowest calculated mixture of competing phases rests on the fitted energy of Cr, with which that metal's compounds are usually off by 0.1 eV for each of its atoms, and seldom by over 0.3. Alloys and other metal-rich compounds of Cr are left out in r²SCAN+U, and one of them might lower the mixture.", "The magnetic order is undecided, since the lowest states are too close to rank with confidence."], "on_the_method": {"known_error": "We have no test on magnets or on bands as narrow as its electrons' and holes', whose masses depend strongly on the functional and the U, and whose real carriers often hop as small polarons."}}, "run_times": {"this_property": ["r²SCAN+U single point with band energies, 7 runs (18 atoms, 144 k-points, spin-polarised): from 42 s (bands at 2 k-points) to 3.3 min (bands at 320 k-points) on 16 vCPUs (Intel Xeon), summing to 14 min.", "BoltzTraP2, band interpolation and Boltzmann transport (18 atoms, 6 bands, 475 irreducible k-points): 14 s on 4 vCPUs (AMD EPYC).", "Together these used 3.7 vCPU-hours."]}}